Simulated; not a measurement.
{"formula": "RbCaInTe3", "space_group": "Cmcm", "property": "relaxed structure and formation energy", "method": {"name": "r²SCAN+rVV10", "program": "dft"}, "notes": ["A learned potential took the relaxation's first steps, and DFT finished it. No distortion of lower symmetry was looked for, except any that an order of spins or orbitals brings, so the crystal may be unstable against one.", "The values with spin–orbit coupling rest on a further run, with no atom moved. All the others leave it out.", "The hull is built from a list of measured and predicted phases of these elements, in the same method. Most of those were relaxed by a learned potential and then loosely by DFT, which in a few left the potential's cell as it was.", "A label such as Te1 counts that element's sites, in the structure's order.", "The formation energy is relative to bcc Rb, fcc Ca, fcc In and trigonal Te.", "Our list of phases has no other structure of this formula, so none was compared.", "The gap in r²SCAN+rVV10 is typically 20 to 30% too narrow, by our tests.", "With spin–orbit coupling a gap in r²SCAN+rVV10 is usually too narrow, so it needn't be nearer the real one than the gap without."], "values": {"formation_energy_eV_per_atom": -1.199, "energy_above_hull_meV_per_atom": 40, "cohesive_energy_eV_per_atom": 3.4, "band_gap_eV": 1.24, "gap_is_direct": true, "least_direct_gap_eV": 1.24, "density_g_per_cm3": 4.67, "volume_Å3_per_atom": 36.91, "magnetic_order": "none", "formation_energy_with_spin_orbit_eV_per_atom": -1.194, "band_gap_with_spin_orbit_eV": 1.06, "least_direct_gap_with_spin_orbit_eV": 1.06, "dimensions_of_bonding": 3, "is_polar": false, "nearest_neighbours_Å": {"In–Te": 2.74, "Ca–Te": 3.19, "Rb–Te": 3.69}, "neighbours": {"Rb": "8 Te (2 at 3.69, 4 at 3.76 and 2 at 4.19 Å) and 2 In at 4.06 Å", "Ca": "6 Te (4 at 3.19 and 2 at 3.23 Å) [CaTe₆ octahedron]", "In": "4 Te (2 at 2.74 and 2 at 2.89 Å) [InTe₄ tetrahedron, angles 103 to 116°]", "Te1": "2 In at 2.89 Å (103° apart), 2 Ca at 3.23 Å and 2 Rb at 3.69 Å", "Te2": "1 In at 2.74 Å, 2 Ca at 3.19 Å and 3 Rb (2 at 3.76 and 1 at 4.19 Å)"}, "shortest_distances_of_other_pairs_Å": {"Ca–In": 3.84}, "lowest_mixture_of_other_formulas": [{"formula": "RbInTe2", "space_group": "I4/mcm", "share_of_atoms": 0.667, "formation_energy_eV_per_atom": -0.895, "structure_is_from": "the Materials Project"}, {"formula": "CaTe", "space_group": "Fm-3m", "share_of_atoms": 0.333, "formation_energy_eV_per_atom": -1.927, "structure_is_from": "the Materials Project"}], "energy_above_that_mixture_meV_per_atom": 40}, "structure": {"cell": {"a": 4.529, "b": 16.128, "c": 12.126}, "sites": [["Rb", "4c", 0, 0.2508, 0.25], ["Ca", "4a", 0, 0, 0], ["In", "4c", 0, 0.542, 0.25], ["Te", "4c", 0, 0.931, 0.25], ["Te", "8f", 0, 0.3674, 0.5585]], "relaxed_in": "r²SCAN+rVV10", "before_relaxation": {"source": "a calculated one from the Open Quantum Materials Database", "space_group": "Cmcm", "cell": {"a": 4.563, "b": 16.816, "c": 12.372}, "sites": [["Rb", "4c", 0, 0.2465, 0.25], ["Ca", "4a", 0, 0, 0], ["In", "4c", 0, 0.5393, 0.25], ["Te", "4c", 0, 0.9311, 0.25], ["Te", "8f", 0, 0.3729, 0.5608]]}}, "notes_on_the_results": {"notes": ["Through its 6 Te, Ca shares edges with 2 Ca and 4 In, and corners with 2 Ca (Ca–Te–Ca 140°). Through its 4 Te, In shares edges with 4 Ca, and corners with 2 In (In–Te–In 103°). That count leaves out Rb.", "No moments survive from a start with parallel spins.", "The band gap is direct, at Γ."], "on_the_method": {"known_error": "On compounds with a large volume per atom in our tests, it missed measured formation enthalpies by 0.06 eV per atom and volumes by 1.7% on average. Its competing phases and elements may have used any of our builds. Put on one zero, their energies agreed within 0.13 meV per atom in nine of ten, but about one magnetic run in fifty ended in another state."}}, "run_times": {"relaxation_and_ground_state": ["The learned potential PET-MAD, first guess at the structure, which DFT may not use (12 atoms): 18 s on 4 vCPUs (Intel Xeon).", "r²SCAN+rVV10 single point, 2 runs (12 atoms): 19 s (20 k-points) and 42 s (24 k-points, spin-polarised) on 4 vCPUs (Intel Xeon).", "r²SCAN+rVV10 relaxation, 2 runs (12 atoms): 19 s (96 k-points, 2 steps) and 20 s (24 k-points, 8 steps) on 16 vCPUs (Intel Xeon).", "r²SCAN+rVV10 single point with band energies (12 atoms, 24 k-points, bands at 49 k-points): 13 s on 16 vCPUs (Intel Xeon).", "r²SCAN+rVV10 single point with band energies (12 atoms, 24 k-points, bands at 4 k-points): 21 s on 4 vCPUs (Intel Xeon).", "r²SCAN+rVV10+SOC single point with band energies, 2 runs (12 atoms, 20 k-points): 16 s (bands at 7 k-points) and 34 s (with a search for the band edges over many further k-points) on 16 vCPUs (Intel Xeon).", "Together these used 34 vCPU-minutes."]}}